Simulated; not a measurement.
{"formula": "KTbCr2O8", "space_group": "P2_12_12_1", "property": "effective masses", "method": {"name": "r²SCAN without spin–orbit coupling or phonons, as the bare bands' conductivity masses, averaged over each edge's carriers at 300 K", "program": "Our DFT code and BoltzTraP2 26.3.1"}, "notes": ["A carrier's mass is the harmonic mean over directions.", "The distance to the next band is the least at one k-point, among the states within 0.1 eV of the edge.", "A density-of-states mass gives the effective density of states at 300 K, and can lie under the conductivity mass where a band isn't parabolic.", "Real 4f levels, which are left out, can lie within the gap, and then take the place of a band edge.", "Values are capped at 50 mₑ. A heavier mass is only rough, and the interpolation's noise can make it far too light.", "Coordinates of k are in the reciprocal axes of the conventional cell.", "The remaining notes are on the crystal's structure and ground state.", "Tb is calculated as trivalent, with its 4f electrons held in the core, so their moment and levels are left out. Its PAW file is pslibrary's, regenerated with an added f projector that was set by agreement with VASP.", "Tb's filled 4f level can really lie above the anions' bands, and narrow the gap greatly.", "The gap in r²SCAN is usually too narrow, unless a real 4f level lies inside it."], "caution": "Some of these results are doubtful; see the notes after them.", "structure": {"cell": {"a": 5.663, "b": 9.164, "c": 13.611}, "sites": [["K", "4a", 0.211, 0.1014, 0.0963], ["Tb", "4a", 0.2208, 0.4559, 0.6422], ["Cr", "4a", 0.2272, 0.3183, 0.3823], ["Cr", "4a", 0.2315, 0.1519, 0.8412], ["O", "4a", 0, 0.1607, 0.9148], ["O", "4a", 0.025, 0.1938, 0.3975], ["O", "4a", 0.0106, 0.7552, 0.8896], ["O", "4a", 0.0313, 0.8825, 0.4073], ["O", "4a", 0.1645, 0.0134, 0.7713], ["O", "4a", 0.1896, 0.3915, 0.2734], ["O", "4a", 0.1972, 0.4446, 0.467], ["O", "4a", 0.2372, 0.6942, 0.2818]], "relaxed_in": "r²SCAN", "starting_structure": "a calculated one from the Materials Project"}, "values": {"electron_mass_mₑ": 23, "electron_masses_by_direction_mₑ": {"along b": 12, "along a": 27, "along c": "over 50"}, "electron_density_of_states_mass_mₑ": 16, "effective_density_of_conduction_states_at_300_K_per_cm3": 1.6e+21, "conduction_bottom_at": "near k = (0.08, 0.01, 0)", "distance_to_the_next_conduction_band_eV": 0.0, "hole_mass_mₑ": 20, "hole_masses_by_direction_mₑ": {"along a": 15, "along b": 18, "along c": 34}, "hole_density_of_states_mass_mₑ": 13, "effective_density_of_valence_states_at_300_K_per_cm3": 1.1e+21, "valence_top_at": "near k = (0.08, 0.01, 0)", "distance_to_the_next_valence_band_eV": 0.0}, "ground_state": {"method": "r²SCAN", "program": "our DFT code", "energy_above_hull_meV_per_atom": 0, "magnetic_order_without_4f_moments": "none"}, "notes_on_the_results": {"notes": ["Electrons, whose edge lies at a point near k = (0.08, 0.01, 0): 12.3 mₑ along b, 27.3 along a and 72 along c, with a harmonic mean of 22.8. Their density-of-states mass, with all bands and valleys, is 15.8 mₑ. At the edge's own wavevector, the next band lies 0.03 eV higher. Among the states within 0.1 eV of the edge, that vertical distance falls to zero.", "A check of the slopes at some points suggests that the interpolation makes the electrons about 10% too heavy."], "on_the_method": {"known_error": "We have no test on bands as narrow as its electrons' and holes', whose masses depend strongly on the functional, and whose real carriers often hop as small polarons."}}, "run_times": {"this_property": ["Our DFT code, r²SCAN single point with band energies, 4 runs (48 atoms, 16 k-points): from 31 s (bands at 26 k-points) to 4.4 min (bands at 320 k-points) on 16 vCPUs (AMD EPYC), summing to 9.4 min.", "Our DFT code, r²SCAN single point with band energies (48 atoms, 16 k-points, bands at 1 k-point): 28 s on 4 vCPUs (AMD EPYC).", "BoltzTraP2, band interpolation and Boltzmann transport (48 atoms, 31 bands, 77 irreducible k-points): 5 s on 4 vCPUs (Intel Xeon).", "Together these used 2.6 vCPU-hours."]}}